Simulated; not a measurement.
{"film": "amorphous SiO₂ of ordinary density, built by bond switching", "guest": "Tl", "charge": "+1", "method": "Plane-wave PAW DFT in our DFT code, at Γ, in fixed periodic cells with one added atom of the guest. Many starts were proposed by a learned potential, and r²SCAN found every structure here, with a cutoff of 330 eV, coarse grids and a held total spin. Energies are single points at those structures, with a free spin and the program's search for lower electronic states, in r²SCAN, r²SCAN+rVV10 and PBEsol at 570 eV, and in HSE06 and DD-PBE0 at 510 eV. (The cutoffs are smooth, and the program's warnings quote their upper ends, 10% higher.) Another method may prefer another site, spin or path than r²SCAN's. DD-PBE0 is PBE0 with 1/ε∞ of exact exchange, here 0.47. A full shell with a wide gap was tested for a magnetic state only in r²SCAN. There is no spin–orbit coupling, and no thermal or zero-point term. A cell's highest filled and lowest empty Kohn–Sham levels are given where they lie at the guest, shifted for its images, which can put them outside the gap.", "cells": "The film is modelled by 5 periodic cells, with no surface, which were chosen from 12 for a low energy and a wide gap. Each was built from chosen groups, with no dangling bond, by Wooten, Winer and Weaire's bond switching on our own rough springs, at a chosen 2.2 g/cm³, so its chemistry is assumed, and a deposited film has more defects. The learned potential PET-MAD-S 1.6 then relaxed each, with or without a brief anneal, and kept whichever of 50 or more local disturbances lowered it, and r²SCAN+rVV10 relaxed it to zero stress. This record uses 2 of them.", "check_against_measurements": "This film and charge haven't been checked. In the method's main check, which it missed, singly charged ions' barriers in SiO₂ and As₂Se₃ were about a quarter too low. Six looser comparisons were from 56% too low to 31% too high, and four disputed or doubtful measurements were missed by factors of 2 to 9.", "known_errors": "Cells' barriers scatter by a median 21% of their mean. A missed chain leaves a barrier too high, and a missed site too low. Searched twice as hard from another seed, 11 barriers under 2.8 eV moved by a mean of 7% (37% at worst). Higher ones are usually too high: 11 moved by a mean of 12% (39% at worst), mostly downwards. The RPA, at r²SCAN's structures, differed from 113 full shells' barriers by a mean of 4%, and VASP's r²SCAN from 14 barriers by 1%. In cells four times as large, 9 barriers at charge +1 moved by a mean of 1.4%, and 3 other saddles weren't found again. Real films have rarer and deeper traps, and other defects, than a few small cells do.", "film_alone": {"atoms_in_a_cell": {"Si": 36, "O": 72}, "density_g_per_cm3": 2.27, "r²SCAN_permittivity_at_Γ_as_a_median_of_three_cells": {"static": 3.81, "optical": 2.13}, "gap_at_Γ_eV": {"r²SCAN": 6.45, "r²SCAN+rVV10": 6.32, "PBEsol": 5.72, "HSE06": 7.55, "DD-PBE0": 10.63}}, "definitions": "A cell's barrier is the highest top on the lowest chain of hops found that takes the guest from its lowest site to a site at least 10 Å away, and counts from the lowest site. The search, in r²SCAN, pulled the guest from the low sites in many directions, ran elastic bands between some of them, converged the saddles that mattered, and relaxed to both sides of each. The other methods were run only at the first site and r²SCAN's one or two highest tops, so they can miss their own highest. It's that atom's own barrier, with no field and no other defect. The charge is the whole cell's, and the barrier has no correction for its images. The film's strain energy is that of its atoms as they stand, with the guest taken away, over the untouched film. Its lasting change compares the last site with the first, each emptied and relaxed. Two of the film's atoms count as bonded up to 0.33 Å over their covalent radii's sum, unless both are Si, Ge, B or P and they share two or more N, O or C neighbours. A bond is listed as broken or made only if their distance also changes by over 0.5 Å, and a metal's contacts with metals, Si or Ge aren't listed.", "this_charge's_mean_energy_over_the_stablest_at_mid-gap_eV": {"r²SCAN": 0.0, "HSE06": 0.0}, "mean_barrier_eV": {"r²SCAN": 1.14, "r²SCAN+rVV10": 1.11, "PBEsol": 0.98, "HSE06": 1.24, "DD-PBE0": 1.22}, "methods_spread_percent_of_r²SCAN's": 23, "methods_agree_on_the_cells'_order": true, "rates": {"about": "log₁₀ of the rate a second of such a move, from each method's mean barrier, with an assumed prefactor of 10¹³ a second, no field, and the film and the charge unchanged. An error of 0.2 eV is 1.5 powers of ten at 400 °C.", "100 °C": {"r²SCAN": -2.4, "r²SCAN+rVV10": -2.0, "PBEsol": -0.2, "HSE06": -3.7, "DD-PBE0": -3.5, "r²SCAN's_slowest_and_fastest_cells": [-9.1, 4.4]}, "400 °C": {"r²SCAN": 4.5, "r²SCAN+rVV10": 4.7, "PBEsol": 5.7, "HSE06": 3.7, "DD-PBE0": 3.9, "r²SCAN's_slowest_and_fastest_cells": [0.7, 8.3]}}, "by_cell": {"cell 1": {"search": "212 pulls and 4 bands met 14 sites and 4 converged saddles, in 4,138 force calls, of which the last 3,679 gained little or nothing.", "barrier_eV": {"r²SCAN": 0.63, "r²SCAN+rVV10": 0.64, "PBEsol": 0.55, "HSE06": 0.66, "DD-PBE0": 0.63}, "r²SCAN": {"lowest_site": {"film's_bonds_changed": "none", "neighbours_Å": "none (the nearest is O at 2.84)", "guest's_Bader_charge_e": 0.89, "cell's_moment_μB": 0, "lowest_empty_level": {"over_the_film's_valence_edge_eV": 5.11, "share_on_the_guest": 0.56}, "film's_strain_energy_eV": 0.23, "atoms_within_3.6_Å_of_the_guest_xyz": "O -1.34 2.42 0.64; O 2.28 -1.63 0.87; O 2.17 0.42 -1.97; O -1.41 -1.92 -1.77; O 1.07 -2.53 -1.26; O -0.08 2.77 -1.54; O 2.78 1.86 0.11; O -1.33 1.47 2.98; Si -1.43 3.20 -0.77"}, "highest_top": {"distance_from_the_lowest_site_Å": 8.0, "film's_bonds_changed_since_then": "none", "neighbours_Å": "O 2.62, O 2.70", "guest's_Bader_charge_e": 0.86, "cell's_moment_μB": 0, "lowest_empty_level": {"over_the_film's_valence_edge_eV": 4.91, "share_on_the_guest": 0.6}, "film's_strain_energy_eV": 0.36, "atoms_within_3.6_Å_of_the_guest_xyz": "O -2.02 1.59 -0.51; O 2.36 -1.31 -0.03; O 0.19 -2.76 0.08; O 0.55 1.91 2.26; O 2.23 -0.10 2.34; O -2.59 0.53 2.00; Si 3.16 -0.35 1.02; Si 1.80 -2.84 -0.23; Si -2.69 1.81 0.98; O 3.26 1.11 0.33; Si -1.64 2.70 -1.70"}, "hops": [{"top_eV": 0.53, "neighbours_at_the_top_Å": "O 2.60, O 2.62", "next_site_eV": 0.08, "neighbours_there_Å": "none (the nearest is O at 2.83)", "guest_moves_Å": 7.1, "film's_largest_move_Å": 0.1}, {"top_eV": 0.51, "neighbours_at_the_top_Å": "none (the nearest is O at 2.74)", "next_site_eV": 0.1, "neighbours_there_Å": "none (the nearest is O at 2.88)", "guest_moves_Å": 6.4, "film's_largest_move_Å": 0.1}, {"top_eV": 0.63, "neighbours_at_the_top_Å": "O 2.62, O 2.70", "next_site_eV": 0.4, "neighbours_there_Å": "O 2.70", "guest_moves_Å": 6.0, "film's_largest_move_Å": 0.1, "lesser_sites_passed": 1}], "film's_bonds_changed_at_the_end": "none", "lasting_change_in_the_film_eV": 0.0}}, "cell 2": {"search": "185 pulls and 4 bands met 17 sites and 6 converged saddles, in 4,410 force calls, of which the last 3,651 gained little or nothing.", "barrier_eV": {"r²SCAN": 1.64, "r²SCAN+rVV10": 1.57, "PBEsol": 1.4, "HSE06": 1.82, "DD-PBE0": 1.81}, "r²SCAN": {"lowest_site": {"film's_bonds_changed": "none", "neighbours_Å": "none (the nearest is O at 2.85)", "guest's_Bader_charge_e": 0.9, "cell's_moment_μB": 0, "lowest_empty_level": {"over_the_film's_valence_edge_eV": 4.83, "share_on_the_guest": 0.62}, "film's_strain_energy_eV": 0.21, "atoms_within_3.6_Å_of_the_guest_xyz": "O 0.46 -0.84 2.69; O -0.23 -1.83 -2.34; O -1.70 -1.70 1.80; O -1.85 2.47 0.62; O 1.49 -2.90 -0.72; O -3.02 1.15 -1.20; O 3.13 -1.03 -1.34"}, "highest_top": {"distance_from_the_lowest_site_Å": 4.1, "film's_bonds_changed_since_then": "none", "neighbours_Å": "O 2.53, O 2.66, O 2.70", "guest's_Bader_charge_e": 0.82, "cell's_moment_μB": 0, "highest_filled_level": {"over_the_film's_valence_edge_eV": -0.5, "share_on_the_guest": 0.4}, "lowest_empty_level": {"over_the_film's_valence_edge_eV": 5.21, "share_on_the_guest": 0.56}, "film's_strain_energy_eV": 0.79, "atoms_within_3.6_Å_of_the_guest_xyz": "O -0.08 2.26 1.15; O -0.67 -2.58 0.07; O 1.59 -0.78 -2.03; O 0.73 0.19 2.67; O -0.86 -1.29 -2.33; O 0.06 1.23 -2.60; Si 0.32 -0.34 -2.96; Si -0.21 1.55 2.59; Si -1.04 -2.71 -1.52; O -1.22 -1.53 2.66; O -1.75 1.04 2.66; Si 0.34 -1.37 3.05; O 1.00 -2.51 2.10; O -0.51 3.38 -1.09"}, "hops": [{"top_eV": 1.64, "neighbours_at_the_top_Å": "O 2.53, O 2.66, O 2.70", "next_site_eV": 0.22, "neighbours_there_Å": "O 2.64", "guest_moves_Å": 7.5, "film's_largest_move_Å": 0.1}, {"top_eV": 0.64, "neighbours_at_the_top_Å": "O 2.69", "next_site_eV": 0.3, "neighbours_there_Å": "none (the nearest is O at 2.84)", "guest_moves_Å": 4.2, "film's_largest_move_Å": 0.1}, {"top_eV": 0.82, "neighbours_at_the_top_Å": "O 2.67, O 2.68", "next_site_eV": 0.35, "neighbours_there_Å": "O 2.69", "guest_moves_Å": 3.6, "film's_largest_move_Å": 0.2}], "film's_bonds_changed_at_the_end": "none", "lasting_change_in_the_film_eV": 0.0}}}, "run_times": ["further relaxations at one charge, in r²SCAN at the searches' cutoff, in our DFT code, 2 runs (109 atoms): 44 to 55 s each on one H100.", "a stretch of the search for hops, in r²SCAN at the searches' cutoff, in our DFT code, 2 runs (109 atoms): 381 to 396 s each on one H100.", "single points in r²SCAN, with the search for lower states, in our DFT code, 4 runs (108 to 109 atoms): 100 to 353 s each on 8 vCPUs (AMD EPYC 9755).", "single points in r²SCAN, then r²SCAN+rVV10, then PBEsol, with the search for lower states, in our DFT code, 5 runs (109 atoms): 80 to 114 s each on 8 vCPUs (AMD EPYC 9755).", "single points in HSE06, then DD-PBE0, with the search for lower states, in our DFT code, 5 runs (109 atoms): 14 to 37 s each on one H100.", "relaxations of the film with the guest taken out, in r²SCAN at the searches' cutoff, in our DFT code, 2 runs (108 atoms): 126 to 144 s each on 4 vCPUs (AMD EPYC 9755)."]}